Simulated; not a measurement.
{"property": "capture of carriers at a defect's level", "host": "α-quartz SiO₂", "formula": "SiO2", "space_group": "P3_221", "defect": "S on a site of O next to an interstitial O", "symbol": "S_O–O_i", "level": "(+2/+1)", "method": "Every value is calculated by DFT, and not measured, in our plane-wave PAW DFT code. Each is under its method's name: the screened hybrid HSE06; DD-r²SCAN, which is r²SCAN with a share of 1/ε∞ = 0.417 of unscreened exact exchange; the middle-range hybrid HISS; or plain r²SCAN, whose gap is too narrow. The cell has 144 sites, on r²SCAN's lattice, with one mean-value k-point and smooth cutoffs centred on 510 eV (HSE06 and HISS) and 540 eV (DD-r²SCAN and r²SCAN). Each charge's start came from a search of many sites, shapes and spins in r²SCAN and HSE06, on an earlier build. HSE06 relaxed those starts. To find two states that a downhill path joins, one charge's structure is then given the other charge and relaxed. Each method relaxed both states at those spins, and followed each along the line through the minima, with closed shells kept unpolarised. Lower electronic states were searched for at both minima's structures, and not at the other points. The points take a looser SCF tolerance than the default, which moved a test's energy by under 0.2 meV. Where the carrier leaves its orbital on the defect, the difference of the two curves is extended as a straight line. Levels have Kumagai and Oba's correction (Phys. Rev. B 89, 195205), and count from that method's own band edges. The ions beyond the cell are added, as a second vibration that a point charge displaces, to the relaxation energies, Huang–Rhys factors, light, barriers and cross-sections. Cross-sections follow Alkauskas, Yan and Van de Walle (Phys. Rev. B 90, 075202), on each method's anharmonic curves. All take HSE06's electron–phonon coupling with the bands within 26 meV of the edge, uncorrected for the cell's charge, and a point charge's Sommerfeld factor at HSE06's harmonic mean mass. That analysis is by our own code. There is no spin–orbit coupling, dispersion term, vibrational entropy or narrowing of the gap by vibrations.", "lab_check": {"result": "This kind missed most of the marks that were set before it was compared with measurements. Only its levels passed. The figures are HSE06's, mostly for Si, Ge and GaN, and no gate oxide or silicon nitride was checked.", "levels": "Passed in HSE06 and DD-r²SCAN, and missed in the other two. 55 of 57 were found, and missed by 0.13 eV on average (10% of the gap), and by up to 0.67. DD-r²SCAN's missed by 0.13, HISS's by 0.18 and r²SCAN's by 0.28. Differences within a host missed by 0.14 eV, which is 90% of their mean size, though those over 0.2 eV had the right sign in 93% of pairs. The only three in oxides (Ga₂O₃ and ZnO) were all about 0.4 eV too shallow (34 to 71% of their depth). HSE06's gaps of GaN and AlN are 8% too narrow, and the other hybrids' 5 to 16% too wide. Oxides' gaps may be further off.", "relaxation_energies": "Missed. 20 were too large by 0.17 eV on average (53% of the measured mean), as an offset and not a factor, and the other hybrids' were larger still. In GaN about 0.07 eV of that comes from how the measured ones are defined. Changes within a host were good to 28%, and those over 0.1 eV had the right sign in 96% of pairs. Ten phonon energies were 37% too low, largely as they leave out the ions beyond the cell.", "light": "Missed. All 16 energies were too low, by 0.45 eV on average (17%; DD-r²SCAN's missed by 12% and HISS's by 11%) and by up to 1.3 in ZnO, though changes over 0.2 eV within a host all had the right sign. Ten widths in GaN were within 11% on average, but their order was unreliable.", "cross_sections": "Missed badly. 30 of 44 got a value. The 16 that release under three times their relaxation energy were off by a median factor of 10, and by up to 10⁵. The other 14 were off by a median factor of about 6,000, and by up to 10¹⁰ or more, nearly all too low, as were all 7 at attractive centres.", "barriers": "Missed. The cross-sections' own had a value for only 11, which missed by 0.02 eV on average, or as much as their size. Of the 16 classical barriers on the curves, 8 were under 0.1 eV, and the rest were 0.12 to 2.3 eV. So a high barrier or a small cross-section here doesn't show that the real capture is slow."}, "known_error": "A random sample, of 69 levels of 25 defects, was repeated in HSE06 in a cell about twice as large, at one k-point. In gaps over 2 eV the levels moved by 0.3% of the gap on average, the relaxation energies by 1.5% of their mean and the barriers by 5% of theirs. In narrower gaps those were 1.3%, 7% and 27%, the last mostly in a few cases. Cross-sections typically moved under twofold, but at worst by over 10⁵ (in Ge). By the later, fuller set of those repeats, about one in nine distances between the minima, and one in seven Huang–Rhys factors, moved by 10% or more. Searching 26 crossings in all coordinates changed their barriers by about 20% of their mean, and lowered 5 by over 0.1 eV. In a small cell, VASP's HSE06 repeated 172 sums of the two relaxation energies to 0.3% of their mean in the wider gaps, and to 0.5% in the narrower. In one more it ended in another electronic state, and was 55% higher. A barrier that rests on an extended curve is rough. Searching 61 defects again, with three times the random moves, found a lower state at 7 of their 183 stable charges (4%).", "definitions": "Q is the mass-weighted distance along the straight line from the higher charge's minimum (x = 0) to the lower's (x = 1). A charge's relaxation energy is its energy at the other's structure above its own minimum. Its phonon energy is from the cell's curvature along Q about that minimum, and its Huang–Rhys factor counts the phonons in its relaxation. A barrier on the curves is the least classical energy at which the two states meet, with the carrier at its band's edge. Tunnelling or a crossing off the line can make a real activation energy far lower, and a repulsive centre's field adds to it. Marcus's is (released − λ)²/4λ, for the mean relaxation energy λ, where the two are within twofold. A capture is inverted if it releases more than the final charge's relaxation energy. Light's energies are vertical ones, between the level and that band's edge. They're given where they lie in the gap and both charges keep the carrier on the defect, and don't show that it glows. A width is at half height, for a Gaussian. It takes one vibration along the line for all those in the cell, and so is narrower than they would give wherever soft and stiff ones both take part. A cross-section is for direct capture by many phonons alone, into one final structure, and is the coefficient over √(3kT/m), with the density-of-states mass. It leaves out capture through excited or hydrogen-like states, other vibrations, Auger capture and light, so a real one can be far larger. The carrier is taken to be in its band, though many oxides trap holes by themselves. A host's atom between the sites, with an empty site beside it, has sometimes just swung aside by about 1 Å, with its bonds whole. A small v is a vacancy.", "notes_with_values_in_HSE06_unless_they_name_another_method": ["Some of these results are doubtful; see the notes after them."], "band_gap_eV": {"HSE06": 7.82, "DD-r²SCAN": 10.58, "HISS": 8.97, "r²SCAN": 6.61}, "level_above_valence_band_eV": {"HSE06": 0.29, "DD-r²SCAN": 1.67, "HISS": 0.84, "r²SCAN": -0.62}, "distance_between_the_minima_u½Å": {"HSE06": 8.68, "DD-r²SCAN": 9.5, "HISS": 9.3, "r²SCAN": 8.02}, "longest_move_of_an_atom_Å": {"HSE06": 0.92, "DD-r²SCAN": 0.94, "HISS": 0.95, "r²SCAN": 0.87}, "part_of_each_relaxation_energy_from_ions_beyond_the_cell_eV": 0.33, "states": [{"charge": 2, "net_spin_μB": 0, "structure_in_HSE06": "One S lies between the sites, with 2 O at 1.55 to 1.79 Å and 1 Si at 2.33 Å. Of the host's other atoms, these have drawn apart: Si–O from 1.61 to 2.68 Å.", "relaxation_is_a_rough_one_from_an_extended_curve_in": "r²SCAN", "relaxation_energy_eV": {"HSE06": 1.47, "DD-r²SCAN": 1.97, "HISS": 1.89, "r²SCAN": 0.82}, "phonon_energy_meV": {"HSE06": 33, "DD-r²SCAN": 37, "HISS": 37, "r²SCAN": 25}, "Huang_Rhys_factor": {"HSE06": 37.0, "DD-r²SCAN": 47.0, "HISS": 45.0, "r²SCAN": 23.0}}, {"charge": 1, "net_spin_μB": 1, "structure_in_HSE06": "One S lies 0.74 Å from a 2-fold site of O, with 1 O at 1.56 Å and 1 Si at 2.17 Å. Of the host's other atoms, these have drawn apart: Si–O from 1.61 to 2.61 Å.", "relaxation_energy_eV": {"HSE06": 3.94, "DD-r²SCAN": 4.5, "HISS": 4.42, "r²SCAN": 3.33}, "phonon_energy_meV": {"HSE06": 20, "DD-r²SCAN": 20, "HISS": 20, "r²SCAN": 20}, "Huang_Rhys_factor": {"HSE06": 180.0, "DD-r²SCAN": 210.0, "HISS": 210.0, "r²SCAN": 160.0}}], "electron_capture": {"reaction": "S_O–O_i(+2) + e⁻ → S_O–O_i(+1)", "centre": "attractive", "energy_released_eV": {"HSE06": 7.53, "DD-r²SCAN": 8.91, "HISS": 8.14, "r²SCAN": 7.22}, "barrier_rests_on_an_extended_curve_in": "HSE06, DD-r²SCAN, HISS and r²SCAN", "barrier_on_the_curves_eV": {"DD-r²SCAN": "over 2.5"}, "emitted_light_eV": {"HSE06": 3.6, "DD-r²SCAN": 4.42, "HISS": 3.72, "r²SCAN": 3.89}, "its_width_at_0_K_eV": {"HSE06": 0.8, "DD-r²SCAN": 0.79, "HISS": 0.79, "r²SCAN": 0.82}, "doubts_on_the_cross_section": "An attractive centre often captures much faster through its hydrogen-like states.", "direct_multiphonon_cross_section_at_300_K_cm²": {"HSE06": "under 1e-24", "DD-r²SCAN": "under 1e-24", "HISS": "under 1e-24", "r²SCAN": "under 1e-24"}, "in_HSE06": {"coupling_eV_per_u½Å": 0.029, "coupling_taken_at": "S_O–O_i(+1)", "Sommerfeld_factor_at_300_K": 51.0}}, "hole_capture": {"reaction": "S_O–O_i(+1) + h⁺ → S_O–O_i(+2)", "centre": "repulsive", "energy_released_eV": {"HSE06": 0.29, "DD-r²SCAN": 1.67, "HISS": 0.84, "r²SCAN": -0.62}, "barrier_on_the_curves_eV": {"DD-r²SCAN": 0.04}, "absorbed_light_that_frees_the_carrier_eV": {"HSE06": 4.23, "DD-r²SCAN": 6.16, "HISS": 5.26, "r²SCAN": 2.71}, "doubts_on_the_cross_section": "In DD-r²SCAN the curves cross close to the minimum at which the coupling was taken, where a coupling that is linear in the move vanishes, so the cross-section may be off tenfold or more, mostly by being too small. A point charge overstates the repulsion of so heavy or weakly screened a carrier.", "direct_multiphonon_cross_section_at_300_K_cm²": {"HSE06": "under 1e-24", "DD-r²SCAN": "under 1e-24", "HISS": "under 1e-24", "r²SCAN": "under 1e-24"}, "in_HSE06": {"coupling_eV_per_u½Å": 0.0059, "coupling_taken_at": "S_O–O_i(+1)", "Sommerfeld_factor_at_300_K": 4.2e-10}}, "agreement_between_methods": {"the_level_lies": {"in the gap's lower half": "HSE06, DD-r²SCAN and HISS", "outside the gap": "r²SCAN"}, "the_lower_barrier_on_the_curves_is": {"the hole's": "HSE06, DD-r²SCAN, HISS and r²SCAN"}, "the_electron's_capture_is": {"inverted": "HSE06, DD-r²SCAN, HISS and r²SCAN"}, "the_hole's_capture_is": {"not inverted": "HSE06, DD-r²SCAN, HISS and r²SCAN"}, "range_of_λ_among_the_hybrids_as_percent_of_its_mean": 17}, "atoms_in_HSE06": {"orbital_that_takes_the_carrier": "By Löwdin's projections at x = 0.5 and one k-point, which can make like atoms differ, it has 55% on S1 (mostly p), 17% on O1 (mostly p) and 14% on O2 (mostly p), and 1% on the half of the atoms that is furthest from the defect.", "bonds_and_near_distances_that_change_most_Å_from_+2_to_+1": ["O2–S1 1.788 → 2.984", "Si3–O2 1.829 → 1.618", "O2–Si4 1.792 → 1.613", "Si1–S1 2.327 → 2.173", "Si2–O1 1.731 → 1.691", "Si3–O3 1.575 → 1.614"], "columns": "atom | place at x = 0, in Å from the defect's middle | move to x = 1, in Å | moments at x = 0 and 1, in μB | Bader charges likewise", "nearest_atoms": ["S1 | 0.00 0.00 0.00 | -0.07 0.37 -0.02 | 0.00 0.64 | 1.14 0.56", "O1 | 0.77 1.34 -0.10 | -0.36 0.46 -0.34 | 0.00 0.21 | -1.41 -1.37", "O2 | 0.90 -1.08 1.11 | 0.27 -0.68 0.56 | 0.00 0.02 | -1.40 -1.67", "Si1 | -1.73 1.30 0.85 | -0.11 0.04 -0.07 | 0.00 0.03 | 3.25 3.26", "O3 | -0.03 -2.67 -0.68 | 0.00 0.21 0.16 | 0.00 0.00 | -1.67 -1.68", "Si2 | 1.61 1.83 -1.53 | -0.03 0.13 -0.12 | 0.00 0.01 | 3.33 3.34", "Si3 | 1.04 -2.79 0.48 | 0.01 -0.16 0.10 | 0.00 0.00 | 3.33 3.35", "Si4 | 2.13 -0.37 2.19 | -0.02 -0.22 0.05 | 0.00 0.01 | 3.33 3.35", "O4 | 0.70 -3.76 1.66 | -0.11 -0.55 -0.39 | 0.00 0.00 | -1.66 -1.67"]}, "curves_in_HSE06": {"columns": "x | Q in u½Å | the cell's energy in eV above its own minimum, of S_O–O_i(+2) | of S_O–O_i(+1). Brackets mark a point that the curve leaves out, as one charge's electrons are changing their state there or before it, and a dash one that wasn't obtained.", "points": ["-0.36 | -3.15 | 2.677 | –", "-0.29 | -2.56 | 1.460 | –", "-0.21 | -1.86 | 0.627 | (5.694)", "-0.17 | -1.44 | 0.331 | (5.198)", "0.00 | 0.00 | 0.000 | 3.607", "0.12 | 1.08 | 0.093 | 2.559", "0.25 | 2.17 | 0.281 | 1.764", "0.38 | 3.25 | 0.484 | 1.181", "0.50 | 4.34 | 0.662 | 0.751", "0.62 | 5.42 | 0.803 | 0.430", "0.75 | 6.51 | 0.916 | 0.197", "0.88 | 7.59 | 1.019 | 0.052", "1.00 | 8.68 | 1.142 | 0.000", "1.21 | 10.49 | 1.486 | 0.167", "1.39 | 12.05 | 2.040 | 0.633", "1.56 | 13.53 | (2.890) | 1.430", "1.73 | 15.00 | (4.122) | 2.627"]}, "host_crystal": {"primitive_cell_Å": ["4.9192 0.0000 0.0000", "-2.4596 4.2602 0.0000", "0.0000 0.0000 5.4160"], "supercell_matrix": [[-2, 1, 0], [-2, -3, 0], [2, 1, 2]], "nearest_image_Å": 13, "means_over_directions_in_r²SCAN": {"optical_permittivity": 2.4, "static_permittivity": 4.5, "mean_longitudinal_optical_phonon_meV": 124}, "masses_of_one_band_and_valley_in_HSE06": {"electron": {"density_of_states": 0.49, "harmonic_mean": 0.49}, "hole": {"density_of_states": 4.2, "harmonic_mean": 3.0}}}, "notes_on_the_results": {"notes_with_values_in_HSE06_unless_they_name_another_method": ["This S_O–O_i(+2) lies 0.63 eV above the lowest that was found at that charge, and so is metastable. The level between the two charges' lowest states is at 0.92 eV from the valence band's edge.", "In S_O–O_i(+2), S has left its site.", "The search for starts, in HSE06 or r²SCAN, met a state well under its own lowest S_O–O_i(+2), at this charge or another, in which the host had rearranged further or another defect had formed. That state wasn't taken as a start.", "At the other charge's structure S_O–O_i(+2) has a lower electronic state than the one whose values are given: by 0.08 eV in DD-r²SCAN (net spin 0 μB).", "In HSE06, DD-r²SCAN, HISS and r²SCAN an atom moves by over 0.6 Å, so one straight vibration describes the change only roughly.", "In r²SCAN the level lies outside the gap, so one of the two charges would give up its carrier to a band.", "A level that involves a strongly relaxed state can depend on the cell. "]}, "run_times": ["HSE06 relaxation and search for lower electronic states in our DFT code, 4 runs (145 atoms): 20 to 29 s each on one H100.", "HSE06 in our DFT code: both charges' relaxations, the points of both curves, and the searches for lower electronic states (145 atoms): 199 s on one H100.", "HSE06 relaxation of the perfect supercell, and band edges in the primitive cell, in our DFT code (144 atoms): 15 s on one H200.", "HSE06 electron–phonon couplings with the band edges in our DFT code (145 atoms): 116 s on one H100.", "DD-r²SCAN in our DFT code: both charges' relaxations, the points of both curves, and the searches for lower electronic states (145 atoms): 239 s on one H100.", "DD-r²SCAN relaxation of the perfect supercell, and band edges in the primitive cell, in our DFT code (144 atoms): 14 s on one H200.", "HISS in our DFT code: both charges' relaxations, the points of both curves, and the searches for lower electronic states (145 atoms): 310 s on one H100.", "HISS relaxation of the perfect supercell, and band edges in the primitive cell, in our DFT code (144 atoms): 24 s on one H200.", "r²SCAN in our DFT code: both charges' relaxations, the points of both curves, and the searches for lower electronic states (145 atoms): 655 s on 32 vCPUs (Intel Xeon 6975P-C).", "r²SCAN relaxation of the perfect supercell, and band edges in the primitive cell, in our DFT code (144 atoms): 10 s on 32 vCPUs (AMD EPYC)."]}